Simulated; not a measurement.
{"formula": "Y3CuGeS7", "space_group": "P6_3", "property": "point defect", "of": {"defect": "interstitial H"}, "method": {"name": "HSE06 supercell at one k-point, with the atoms held where r²SCAN left them after a search in PBEsol, and corrected for its size", "program": "VASP 6.6.1, with our DFT code for the band gap and the permittivities, and pydefect 0.10.1 for the correction", "known_error": "Hydrogen's levels were 0.09 eV from measured ones on average in eight semiconductors."}, "notes": ["Charges from +1 to −1 were calculated, in a supercell of 48 atoms whose images lie 9.8 Å apart. There, at one mean-value k-point, away from Γ, VASP relaxed twelve defect structures with PBEsol, and then, with r²SCAN, the best at each charge that the defect held. A relaxation stops, often at its first step in the second functional, once it is predicted to gain under 4 meV more in the first or 8 meV in the second, and that gain is counted. One that runs out of steps may have up to 50 meV left. The size correction (after Kumagai and Oba) uses a static permittivity of 14.6 to 16.4 by axis.", "Only its likeliest places were calculated, so a lower one may have been missed. Only the nearest neighbours are listed, so longer bonds may be left out.", "The remaining notes are on the crystal's structure and ground state.", "r²SCAN puts Cu's and Ag's filled d levels too high, so such a compound's gap is typically 0.6 to 1.1 eV too narrow, and can close."], "caution": "Some of these results are doubtful; see the notes after them.", "values": {"host_band_gap_eV": 2.86, "stable_charges": [1, -1], "transition_levels": [{"charges": "+1/-1", "above_valence_band_eV": 1.53, "below_conduction_band_eV": 1.33}]}, "structure": {"cell": {"a": 9.844, "c": 5.855}, "sites": [["Y", "6c", 0.1359, 0.3582, 0], ["Cu", "2a", 0, 0, 0.0673], ["Ge", "2b", "1/3", "2/3", 0.4185], ["S", "2b", "1/3", "2/3", 0.7929], ["S", "6c", 0.0987, 0.577, 0.2593], ["S", "6c", 0.1013, 0.2581, 0.5462]], "relaxed_in": "r²SCAN", "starting_structure": "a calculated one from the Materials Project"}, "ground_state": {"method": "r²SCAN", "program": "our DFT code", "energy_above_hull_meV_per_atom": 0, "magnetic_order": "none"}, "notes_on_the_results": {"notes": ["VASP then ran HSE06 on four of the defect's structures and on the perfect cell, with the atoms held. Those are the states that were stable in r²SCAN or might become so, and the hybrid hasn't tested any other charge. The valence-band top is the perfect cell's highest level, moved by r²SCAN's step from its k-point to the true top, and the gap of 2.9 eV is HSE06's by our DFT code.", "As the Fermi level rises through the gap, the defect's charge goes from +1 to −1. (+1/−1) lies 1.53 eV above the valence-band top and 1.33 eV below the conduction-band bottom. It takes more than one electron at once (negative U), and there the charge 0 lies 0.76 eV higher.", "Counting from the valence-band top, the study from r²SCAN's energies, in the same gap, has (+1/−1) at 1.52 eV.", "At a charge of +1, it has 1 S at 1.45 Å. At a charge of −1, it has 2 Y at 2.00 Å.", "HSE06 often makes so wide a gap too narrow, by a few tenths of an eV or, in the widest, by over 2 eV, so levels may lie further from one edge or both than is given, and one just inside the true gap may be missed."]}, "run_times": {"this_property": ["Our DFT code, r²SCAN single point (24 atoms, 36 k-points): 18 s on 4 vCPUs (AMD EPYC).", "Our DFT code, HSE06 single point with band energies (24 atoms, 36 k-points, bands at 3 k-points): 3.8 min on 16 vCPUs (AMD EPYC).", "Our DFT code, r²SCAN single point with band energies (24 atoms, 45 k-points, bands at 4 k-points): 28 s on 4 vCPUs (AMD EPYC).", "Our DFT code, r²SCAN DFPT Γ-point phonons, permittivity and Born charges with their ground state (24 atoms, 45 k-points, further k-points of its own for the field's response): 2.0 min on 16 vCPUs (AMD EPYC).", "pydefect, finite-size charge corrections, 21 runs: 2 to 3 s each on 4 vCPUs, summing to 45 s.", "Its runs, timed or not, include those on the perfect crystal, and the semilocal search for the defect's structures."]}}